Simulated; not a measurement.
{"formula": "TlAgSnS3", "space_group": "Pnma", "property": "electric field gradients and quadrupole couplings", "method": {"name": "r²SCAN", "program": "dft", "known_error": "In our tests on 74 crystals, 83 quadrupole couplings of various elements lay typically 10% from the measured ones, and within 25% four times in five, though small ones can be far off."}, "notes": ["The gradients are for atoms at rest. Vzz is the tensor's principal value of largest size. A coupling is the size of eQVzz/h, for the isotope's tabulated quadrupole moment Q (Stone, IAEA, INDC(NDS)-0833, 2021). A site's number counts its element's sites in the structure's order.", "Spin–orbit coupling is left out, which can move the gradients at and beside Tl and Sn. In our tests it moved some heavy elements' by next to nothing, and Bi's in Bi₂Se₃ by over half.", "We haven't compared a gradient at Tl with measurement, so the known error doesn't cover it.", "The remaining notes are on the crystal's structure and ground state.", "r²SCAN puts Cu's and Ag's filled d levels too high, so such a compound's gap is typically 0.6 to 1.1 eV too narrow, and can close."], "caution": "Some of these results are doubtful; see the notes after them.", "structure": {"cell": {"a": 14.15, "b": 3.83, "c": 10.599}, "sites": [["Tl", "4c", 0.1497, 0.25, 0.0244], ["Ag", "4c", 0.3087, 0.25, 0.2701], ["Sn", "4c", 0.4551, 0.25, 0.8564], ["S", "4c", 0.1059, 0.25, 0.5072], ["S", "4c", 0.3038, 0.25, 0.735], ["S", "4c", 0.4799, 0.25, 0.2857]], "relaxed_in": "r²SCAN", "starting_structure": "a calculated one from the Open Quantum Materials Database"}, "values": {"sites": {"Tl": {"Vzz_1e21_V_per_m2": -15.1, "asymmetry": 0.86}, "Ag": {"Vzz_1e21_V_per_m2": 18.6, "asymmetry": 0.44}, "Sn": {"Vzz_1e21_V_per_m2": -6.42, "asymmetry": 0.4}, "S1": {"Vzz_1e21_V_per_m2": -5.31, "asymmetry": 0.39, "Vzz_axis": "at 64° to its shortest bond (to Sn)", "isotope": "33S", "quadrupole_coupling_size_MHz": 8.9, "highest_NQR_line_MHz": 4.56}, "S2": {"Vzz_1e21_V_per_m2": 9.09, "asymmetry": 0.0, "Vzz_axis": "towards a neighbouring Sn", "isotope": "33S", "quadrupole_coupling_size_MHz": 15.3, "highest_NQR_line_MHz": 7.63}, "S3": {"Vzz_1e21_V_per_m2": -6.44, "asymmetry": 0.55, "Vzz_axis": "at 42° to its shortest bond (to Ag)", "isotope": "33S", "quadrupole_coupling_size_MHz": 10.8, "highest_NQR_line_MHz": 5.67}}}, "ground_state": {"method": "r²SCAN", "program": "dft", "energy_above_hull_meV_per_atom": 1, "magnetic_order": "none"}, "notes_on_the_results": {"notes": ["By Löwdin's projections, S1's p orbital along the axis of Vzz holds 1.65 electrons, and the two across it 1.48 each on average; S2's p orbital along the axis of Vzz holds 1.42 electrons, and the two across it 1.66 each on average; S3's p orbital along the axis of Vzz holds 1.68 electrons, and the two across it 1.50 each on average. These counts move charge from anions to cations, so they compare only between sites with like neighbours, and to about 0.03 electron. In our tests such counts followed large changes of a gradient, but not always those of about 10%.", "Where the asymmetry is near 1, Vzz's sign and axis say little."]}, "run_times": {"this_property": ["r²SCAN single point with electric field gradients (24 atoms, 72 k-points): 14 s on 16 vCPUs (Intel Xeon).", "r²SCAN single point (24 atoms, 72 k-points): 20 s on 16 vCPUs (Intel Xeon).", "Together these used 9.1 vCPU-minutes."]}}